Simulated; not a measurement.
{"formula": "Al", "space_group": "P6_3/mmc", "property": "phonon spectrum", "method": {"name": "harmonic phonons by finite displacements in r²SCAN", "program": "The DFT code for the forces and phonopy 4.13 for the interpolation, with our own scripts for the force constants and sums", "known_error": "In our tests on crystals that r²SCAN makes metals without moments, the entropy at 298 K was typically 2% from the measured one and at worst 13% too low (13 crystals), the highest optical frequency at Γ, without any longitudinal shift, typically 4% and at worst 14% (14), and the zone's boundary wasn't tested."}, "notes": ["The force constants are from frozen waves at 12 distinct wavevectors, on a superlattice that is at least 11 Å across.", "The electrons are smeared by 0.15 eV, which weakens any anomaly that comes from the Fermi surface.", "The sums over the modes are given whether or not the crystal survives to each temperature, and leave out anharmonicity, thermal expansion and the electrons' part.", "The k-points can move a metal's low modes far: in our tests a denser mesh raised one by half in one metal, and made a large imaginary one real in another.", "An instability that the Fermi surface causes between the calculated wavevectors could be missed, as could a weak one to a uniform strain.", "The Debye temperature is that of a Debye spectrum with the same mean frequency, and can lie far from the usual one, which rests on the sound waves.", "The dispersion's lines are in the reciprocal axes of the conventional cell, and run from Γ up to the wave that doubles the primitive cell. A point with * is interpolated, which is least sure for the lowest branches, and can make a real mode imaginary."], "caution": "The crystal's structure or ground state is in some doubt; see the notes after the results.", "structure": {"cell": {"a": 2.818, "c": 4.658}, "sites": [["Al", "2c", "1/3", "2/3", 0.25]], "relaxed_in": "r²SCAN", "starting_structure": "a calculated one from the Materials Cloud three-dimensional crystals database, as copied in the data set Massive Atomic Diversity"}, "values": {"has_imaginary_modes": false, "highest_frequency_cm-1": 343, "optical_frequencies_at_gamma_cm-1": [161, 161, 337], "frequencies_at_zone_boundary_cm-1": {"A": [96, 96, 96, 96, 237, 237], "M": [160, 181, 219, 253, 304, 334], "L": [194, 194, 194, 194, 338, 338]}, "dispersion_cm-1": {"(ζ, 0, 0)": {"ζ = 0": [0, 0, 0, 161, 161, 337], "ζ = 1/8*": [45, 63, 124, 170, 190, 327], "ζ = 1/4": [96, 115, 191, 224, 252, 303], "ζ = 3/8*": [149, 150, 211, 273, 283, 312], "ζ = 1/2": [160, 181, 219, 253, 304, 334]}, "(ζ, ζ, 0)": {"ζ = 0": [0, 0, 0, 161, 161, 337], "ζ = 1/6*": [114, 147, 208, 249, 257, 294], "ζ = 1/4": [177, 205, 254, 261, 290, 304], "ζ = 1/3*": [225, 225, 234, 285, 285, 314], "ζ = 1/2": [160, 181, 219, 253, 304, 334]}, "(0, 0, ζ)": {"ζ = 0": [0, 0, 0, 161, 161, 337], "ζ = 1/8*": [21, 21, 61, 155, 155, 330], "ζ = 1/4": [46, 46, 124, 139, 139, 309], "ζ = 3/8*": [72, 72, 119, 119, 185, 278], "ζ = 1/2": [96, 96, 96, 96, 237, 237]}}, "density_of_states": {"bin_width_cm-1": 20, "percent_of_modes": [0, 0, 1, 1, 2, 3, 4, 7, 12, 12, 10, 9, 8, 5, 8, 12, 6, 0]}, "mean_frequency_cm-1": 222, "debye_temperature_of_the_mean_frequency_K": 427, "widest_gap_cm-1": 0, "zero_point_energy_meV_per_atom": 41.4, "vibrational_free_energy_meV_per_atom": {"50 K": 41, "100 K": 40, "200 K": 27, "298 K": 5, "600 K": -104, "1000 K": -308}, "vibrational_entropy_J_per_K_mol_atoms": {"50 K": 1.1, "100 K": 6.0, "200 K": 17.3, "298 K": 25.8, "600 K": 42.3, "1000 K": 54.9}, "isochoric_heat_capacity_J_per_K_mol_atoms": {"50 K": 3.2, "100 K": 11.8, "200 K": 20.0, "298 K": 22.5, "600 K": 24.3, "1000 K": 24.7}, "isochoric_specific_heat_at_298_K_J_per_g_K": 0.835, "mean_on_site_force_constant_N_per_m": {"Al": 86}, "rms_displacement_along_one_axis_at_298_K_Å": {"Al": 0.097}, "rms_displacement_along_one_axis_at_0_K_Å": {"Al": 0.057}, "rms_displacement_by_axis_at_298_K_Å": {"Al": {"c": 0.101, "perpendicular to c": 0.095}}}, "measured": ["Measured on Al (phase not stated): Debye temperature 398 K (19 to 773 K, calorimetric, heat capacity Debye fit).", "Measured on Al (856-layer polytype, Fm-3m): Debye temperature 420 K (calorimetric, from temperature where cv = 2.856R).", "Measured on Al (fcc, Fm-3m): heat capacity 24.2 J/(mol K) (273 to 373 K).", "Measured on Al (fcc, Fm-3m): heat capacity 24.8 J/(mol K), or 24.8 J/(K·mol of atoms) (99.996% pure).", "Measured on Al (Fm-3m): heat capacity 24.3 J/(mol K) (300 K).", "Measured on Al (fcc, Fm-3m): standard entropy 28.3 J/(mol K) (298 K).", "Measured on Al (Fm-3m): standard entropy 28.3 J/(mol K) (298.15 K, evaluated compilation).", "Measured on Al (Fm-3m): standard entropy 28.3 J/(mol K) (298.15 K)."], "ground_state": {"method": "r²SCAN", "program": "dft", "energy_above_hull_meV_per_atom": 39, "magnetic_order": "none"}, "notes_on_the_results": {"notes": ["The zone's boundary is listed only where a wave doubles the cell. The softest mode there moves the atoms mostly perpendicular to c.", "The spectrum has no gap wider than 6 cm⁻¹.", "The remaining notes are on the crystal's structure and ground state.", "Another structure of this formula, a measured one (COD 9012002) in space group Fm-3m, lies 38 meV per atom below the crystal."]}, "run_times": {"this_property": ["r²SCAN single point (2 atoms, 9,216 k-points): 8 s on 4 vCPUs (AMD EPYC).", "r²SCAN single point, 15 runs: from 11 s (2 atoms, 9,216 k-points) to 48 s (8 atoms, 2,304 k-points) on 16 vCPUs (AMD EPYC), summing to 5.9 min.", "phonopy, phonon spectrum and thermal properties from given force constants (2 atoms): 2 s on 4 vCPUs (AMD EPYC).", "phonopy, phonon density of states from given force constants (2 atoms): 2 s on 4 vCPUs (AMD EPYC).", "phonopy, phonon dispersion from given force constants (2 atoms): 2 s on 4 vCPUs (AMD EPYC).", "Together these used 96 vCPU-minutes."]}}